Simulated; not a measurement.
{"formula": "LaGaAl", "space_group": "Pnma", "property": "Bader charges", "method": {"name": "r²SCAN, with Bader's analysis of the density", "program": "our DFT code", "known_error": "In our tests on over 100 crystals, our DFT code's and VASP's mean charges of an element differed by 0.01 e in the median, and by about 0.3 e at most, in perchlorates, where our DFT code's match a calculation with all the electrons."}, "notes": ["A Bader charge is not an oxidation state: in a salt it's usually smaller, and in an alloy it also counts how the atoms share the space.", "Our own script averages the atoms' charges, and gives any maximum of the density on a bond between two like atoms of a non-metal or metalloid to those atoms.", "Electrons between the atoms, as in an electride, count as an atom's unless the density has a maximum there."], "values": {"mean_charges_e": {"La": 1.27, "Ga": -1.63, "Al": 0.36}, "mean_basin_volumes_Å3": {"La": 24.4, "Ga": 27.9, "Al": 18.2}}, "structure": {"cell": {"a": 7.367, "b": 4.345, "c": 8.8}, "sites": [["La", "4c", 0.008, 0.25, 0.1834], ["Ga", "4c", 0.2942, 0.25, 0.906], ["Al", "4c", 0.1558, 0.25, 0.5663]], "relaxed_in": "r²SCAN", "starting_structure": "a calculated one from the Alexandria database"}, "ground_state": {"method": "r²SCAN", "program": "our DFT code", "energy_above_hull_meV_per_atom": 77, "magnetic_order": "none"}, "notes_on_the_results": {"notes": ["The remaining notes are on the crystal's structure and ground state.", "The crystal lies 77 meV per atom above another structure of this formula, one built by analogy with a form of NdGaAl, in space group P-6m2."]}, "run_times": {"this_property": ["Our DFT code, r²SCAN single point with Bader charges (12 atoms, 320 k-points): 30 s on 16 vCPUs (Intel Xeon)."]}}